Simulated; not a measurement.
{"formula": "La2Au2Zn", "space_group": "P4/mbm", "property": "relaxed structure and formation energy", "method": {"name": "r²SCAN", "program": "our DFT code", "known_error": "On alloys and other crystals with few anions or none in our tests, it missed measured formation enthalpies by 0.05 eV per atom and volumes by 1.5% on average. Its competing phases and elements may have used any of our builds. Put on one zero, their energies agreed within 0.13 meV per atom in nine of ten, but about one magnetic run in fifty ended in another state."}, "notes": ["A learned potential took the relaxation's first steps, and DFT finished it. No distortion of lower symmetry was looked for, except any that an order of spins or orbitals brings, so the crystal may be unstable against one.", "The values with spin–orbit coupling rest on a further run, with no atom moved. All the others leave it out. In our tests on six compounds, our DFT code and VASP differed by 0.01 eV per atom on average in the coupling's effect on the formation energy.", "The hull is built from a list of measured and predicted phases of these elements, in the same method. Most of those were relaxed by a learned potential and then loosely by DFT, which in a few left the potential's cell as it was.", "In our tests the cohesive energies of 22 transition metals missed by 0.4 eV per atom on average, and a compound carries its elements' errors in proportion.", "The states at the Fermi level are averaged over about 0.1 eV.", "The formation energy is relative to double hcp La, fcc Au and hcp Zn.", "Our list of phases has no other structure of this formula, so none was compared."], "values": {"formation_energy_eV_per_atom": -0.711, "energy_above_hull_meV_per_atom": 84, "cohesive_energy_eV_per_atom": 3.95, "band_gap_eV": 0.0, "states_at_fermi_level_per_eV_per_atom": 0.81, "unenhanced_sommerfeld_coefficient_mJ_per_K2_per_mol_of_atoms": 1.91, "density_g_per_cm3": 9.47, "volume_Å3_per_atom": 25.86, "magnetic_order": "none", "formation_energy_with_spin_orbit_eV_per_atom": -0.732, "band_gap_with_spin_orbit_eV": 0.0, "states_at_fermi_level_with_spin_orbit_per_eV_per_atom": 0.84, "dimensions_of_bonding": 3, "is_polar": false, "nearest_neighbours_Å": {"Au–Au": 2.91, "La–Au": 3.0, "Au–Zn": 3.16}, "neighbours": {"La": "6 Au (2 at 3.00 and 4 at 3.18 Å), 4 Zn at 3.58 Å and 3 La (1 at 3.99 and 2 at 4.01 Å)", "Au": "1 Au at 2.91 Å, 6 La (2 at 3.00 and 4 at 3.18 Å) and 2 Zn at 3.16 Å", "Zn": "4 Au at 3.16 Å and 8 La at 3.58 Å"}, "lowest_mixture_of_other_formulas": [{"formula": "LaAuZn", "space_group": "Pnma", "share_of_atoms": 0.6, "formation_energy_eV_per_atom": -0.725, "structure_is_by_analogy": true}, {"formula": "LaAu", "space_group": "Cmcm", "share_of_atoms": 0.4, "formation_energy_eV_per_atom": -0.9, "structure_is_from": "the Materials Project"}], "energy_above_that_mixture_meV_per_atom": 84}, "structure": {"cell": {"a": 8.032, "c": 4.009}, "sites": [["La", "4g", 0.1755, 0.6755, 0], ["Au", "4h", 0.3721, 0.8721, 0.5], ["Zn", "2b", 0, 0, 0.5]], "relaxed_in": "r²SCAN", "before_relaxation": {"source": "a calculated one from the Alexandria database", "space_group": "P4/mbm", "cell": {"a": 8.036, "c": 4.055}, "sites": [["La", "4g", 0.1739, 0.6739, 0], ["Au", "4h", 0.3708, 0.8708, 0.5], ["Zn", "2b", 0, 0, 0.5]]}}, "notes_on_the_results": {"notes": ["The relaxed crystal is itself among the listed phases, one built by analogy with a form of La₂Au₂Cd.", "No lower state came from starting with parallel or opposed spins."]}, "run_times": {"relaxation_and_ground_state": ["The learned potential PET-MAD, first guess at the structure, which DFT may not use (10 atoms): 12 s on 4 vCPUs (AMD EPYC).", "Our DFT code, r²SCAN single point, 10 runs: from 14 s (10 atoms, 108 k-points, light settings) to 45 s (10 atoms, 108 k-points, spin-polarised, light settings) on 4 vCPUs (Intel Xeon), summing to 4.4 min.", "Our DFT code, r²SCAN single point (20 atoms, 54 k-points, spin-polarised, light settings): 20 s on 16 vCPUs (Intel Xeon).", "Our DFT code, r²SCAN relaxation (10 atoms, 160 k-points, 4 steps): 10 s on 16 vCPUs (Intel Xeon).", "Our DFT code, r²SCAN single point with band energies (10 atoms, 180 k-points, bands at 108 k-points): 21 s on 16 vCPUs (Intel Xeon).", "Our DFT code, r²SCAN single point with density of states (10 atoms, 108 k-points, 864-point k-mesh for the density of states): 22 s on 16 vCPUs (Intel Xeon).", "Our DFT code, r²SCAN+SOC single point with density of states (10 atoms, 108 k-points, 864-point k-mesh for the density of states): 58 s on 16 vCPUs (Intel Xeon).", "Together these used 53 vCPU-minutes."]}}